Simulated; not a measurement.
{"material": "amorphous SiO₂/largely crystalline HfO₂ with an oxide layer of 75% Li and 25% Eu", "family": "dipole layers between amorphous silica and largely crystalline hafnia", "design": {"dopant": "Li", "codopant": "Eu", "share": 25}, "added_cations_1e14_per_cm2": {"Eu": 1.81, "Li": 5.44}, "method": "Learned potentials made this structure. NEP89 quenched the two films, and PET-MAD relaxed them, and then, with every mass set to 25 u, melted the middle of the stack at 5000 K, held it at 3200 K for 4.5 ps, cooled it to 1400 K in 9 ps and then to 100 K, and relaxed it. r²SCAN in VASP at 420 eV (PAW, Γ point, dipole correction) then relaxed it for up to 12 steps, towards 0.12 eV/Å. Atoms tagged 0 stayed where the potentials put them, and those tagged 2 moved as one body. A threshold shift is the vacuum step of a blank, which is the same stack with a layer of HfO₂, less this stack's. The learned potential is poor for open 4f shells, so it melted Y in place of Eu, and only the DFT relaxation tells the two apart. There Eu is trivalent, with its 4f electrons held in the core, so their levels are left out of the gap. Our DFT code has no PAW file of Eu, Gd or Yb with 4f in the core, so VASP calculated these cells. The undoped ones are our DFT code's.", "check_against_measurements": "This method missed its check: for six elements, differences between mean shifts were 0.32 V off, where 0.25 was allowed and predicting no change gives 0.44. That supports a large change's direction, and not its size. The other quantities are unchecked. No measured shift was compared for Eu. No measured shift was compared for Li.", "limits": "There is no silicon channel, gate metal or fixed charge, and the layer was put at the interface by hand. The potentials have no explicit long-range electrostatics. PET-MAD's energies favour large dipoles more than r²SCAN's do, so it probably exaggerates differences between layers. The slab's free faces can set its gap. The melt's height is fixed by an assumed volume for each oxide, which the added thickness mostly repeats.", "note": "This is one small glass. Its step scatters from glass to glass by 0.6 to 1.2 V, depending on the layer, so only the mean of many is a prediction. A state's shares are of its weight inside VASP's PAW spheres, and another division would give other shares.", "zero_of_the_shifts": "The blank only adds HfO₂ to HfO₂, which should shift nothing, yet its vacuum step lies 0.26 ± 0.05 V from that of the stack with no layer, for an unknown cause. So the zero of these shifts is unsure by about that much, and those from the blank were mostly more negative than the measured ones.", "threshold_shift_of_all_cells_V": {"mean": -0.708, "standard_error": 0.075, "cells": 128, "mean_from_the_stack_with_no_layer": -0.443}, "r2SCAN": {"vacuum_step_hafnia_less_silica_eV": -1.379, "slab_gap_eV": 4.259, "highest_filled_state_shares": {"O": 0.84, "Si": 0.01, "Hf": 0.03, "Li": 0.01, "Eu": 0.12}, "lowest_empty_state_shares": {"O": 0.15, "Si": 0.0, "Hf": 0.85, "Li": 0.0, "Eu": 0.0}, "threshold_shift_V": -0.281, "largest_force_left_eV_per_angstrom": 0.272, "dopants": {"Eu": {"effective_coordination_number": 4.83, "oxygen_bond_angstrom": 2.307, "share_of_its_oxygens_on_Si": 0.5, "share_of_its_oxygens_on_Hf": 0.5}, "Li": {"effective_coordination_number": 3.4, "oxygen_bond_angstrom": 1.987, "share_of_its_oxygens_on_Si": 0.39, "share_of_its_oxygens_on_Hf": 0.61}}, "Si_O_Si_bridges": 43, "oxygens_on_one_Si": 10, "O_O_bonds": 0}, "structure_from_the_learned_potentials": {"cell_angstrom": [10.5, 10.5, 28.0], "elements": "O O O O O O Si O O O O Si O Si O O O O O O Si Si O O O Si O O Si Si O O Si O O O Si Si O O O Si O Si O Si O O O O O Si Si Si O O Si Si O Si O Si O Si O O O Si O O O Si O Hf Hf O O Hf O Hf Hf O O Hf O O Hf O O O O O Hf Hf Hf O O O O O O Hf O Hf O O O Hf O Hf O Hf Hf Hf O O Hf O O O O O O Hf O O O O O O O O Hf O O O Hf Hf O O Hf Hf O O O Li Eu O O Li Li O O Li Eu Li Li O", "tags": "01110010100100101010101110010100001011001011010001100111001001001101110112221122112222222111111122212222122211122111112121111222112112212122211111111111111111", "positions_angstrom": [[5.513, 0.102, 5.662], [9.497, 0.636, 9.839], [0.14, 6.095, 13.026], [6.362, 7.084, 10.308], [1.048, 9.253, 6.425], [4.401, 6.578, 8.55], [4.405, 3.654, 9.822], [0.268, 1.223, 5.62], [5.376, 2.626, 10.702], [9.171, 1.807, 7.606], [7.974, 6.078, 5.492], [3.715, 2.209, 12.753], [6.774, 4.021, 6.471], [9.333, 6.546, 8.234], [7.627, 1.037, 11.696], [2.059, 8.61, 8.739], [7.992, 9.125, 10.348], [5.366, 3.629, 8.552], [9.074, 6.699, 9.846], [2.837, 3.448, 9.112], [5.095, 7.69, 9.496], [8.251, 4.642, 6.271], [4.307, 4.911, 10.872], [8.115, 7.293, 12.246], [2.756, 5.875, 12.823], [6.03, 10.327, 8.676], [4.247, 4.987, 6.508], [5.897, 0.117, 10.239], [10.263, 1.562, 8.759], [2.296, 8.501, 10.361], [8.074, 7.434, 7.679], [4.642, 2.486, 6.253], [9.298, 1.867, 5.986], [9.106, 3.44, 5.549], [9.71, 9.801, 12.099], [2.879, 0.58, 6.16], [6.046, 1.294, 11.315], [1.35, 5.961, 12.001], [4.71, 0.629, 8.135], [7.489, 8.835, 5.565], [1.045, 9.924, 13.961], [4.408, 0.924, 6.545], [1.496, 7.229, 10.964], [0.722, 10.357, 12.434], [7.22, 0.104, 7.622], [4.223, 5.193, 12.516], [5.75, 8.758, 8.438], [9.016, 5.047, 7.66], [2.831, 7.26, 6.604], [0.543, 1.475, 12.69], [1.753, 9.793, 11.263], [1.318, 0.357, 6.541], [1.547, 7.996, 7.331], [1.77, 3.263, 10.366], [5.166, 6.245, 13.232], [1.274, 4.604, 11.098], [7.268, 7.373, 6.246], [4.265, 6.544, 6.928], [5.081, 1.192, 12.639], [5.257, 3.793, 6.939], [1.049, 0.831, 8.078], [7.594, 4.125, 15.175], [5.643, 7.14, 6.285], [7.098, 10.354, 6.01], [2.717, 2.381, 11.446], [3.928, 8.308, 10.479], [0.276, 7.023, 7.614], [8.672, 10.435, 11.011], [4.215, 3.683, 13.165], [0.41, 2.714, 9.69], [8.124, 0.929, 5.348], [7.89, 7.529, 10.678], [6.291, 3.13, 15.241], [0.461, 1.797, 22.221], [0.462, 7.052, 22.219], [5.714, 2.95, 22.643], [1.997, 7.031, 18.429], [5.682, 3.397, 17.239], [9.215, 8.202, 22.644], [9.212, 9.637, 21.115], [0.489, 0.408, 18.394], [9.13, 9.785, 18.938], [2.206, 8.2, 22.645], [7.461, 7.053, 22.224], [7.461, 0.548, 20.635], [3.961, 0.548, 20.633], [2.212, 4.386, 21.122], [5.712, 8.201, 22.652], [9.212, 5.759, 22.593], [7.124, 7.609, 17.523], [9.454, 1.73, 18.753], [4.333, 7.558, 17.645], [1.145, 1.506, 14.606], [2.594, 8.542, 17.147], [7.42, 0.789, 18.563], [0.3, 1.59, 16.532], [7.465, 3.274, 20.828], [3.962, 5.799, 20.637], [0.465, 5.791, 20.64], [7.441, 10.247, 16.854], [0.463, 3.265, 20.83], [3.961, 7.05, 22.224], [5.709, 0.51, 22.589], [2.21, 9.635, 21.114], [2.143, 1.831, 18.38], [0.461, 8.515, 20.821], [2.214, 5.758, 22.594], [5.713, 4.39, 21.118], [2.248, 7.753, 15.466], [3.981, 0.766, 18.483], [5.76, 4.927, 18.866], [5.711, 9.638, 21.12], [9.215, 4.388, 21.122], [7.611, 5.964, 18.421], [0.522, 4.485, 17.028], [9.18, 4.544, 18.932], [2.367, 3.358, 17.047], [5.694, 10.006, 19.016], [2.21, 2.947, 22.651], [3.919, 10.105, 16.788], [3.962, 3.273, 20.833], [3.935, 4.669, 16.984], [2.237, 4.536, 18.977], [3.835, 5.939, 18.544], [5.582, 2.033, 18.775], [9.21, 0.507, 22.588], [3.962, 8.521, 20.835], [0.461, 0.541, 20.636], [7.384, 4.892, 16.703], [0.453, 9.362, 17.017], [7.46, 5.8, 20.64], [9.068, 3.419, 15.281], [8.792, 8.713, 17.012], [9.212, 2.949, 22.648], [5.71, 5.759, 22.592], [5.614, 9.064, 14.533], [7.462, 1.804, 22.217], [0.469, 5.789, 18.565], [7.461, 8.522, 20.833], [2.21, 0.505, 22.586], [3.96, 1.8, 22.218], [9.435, 3.083, 17.3], [2.283, 9.858, 18.971], [9.463, 6.984, 18.085], [8.931, 8.132, 15.115], [0.341, 4.704, 14.902], [6.881, 7.379, 14.121], [4.116, 2.143, 16.719], [1.758, 3.312, 15.098], [8.887, 5.536, 12.722], [3.499, 7.247, 14.196], [7.529, 2.476, 17.414], [7.663, 5.256, 14.073], [0.59, 8.579, 15.183], [5.095, 0.454, 15.071], [5.704, 8.821, 17.512], [9.668, 7.85, 13.255], [3.107, 1.327, 13.987]]}, "structure_after_r2SCAN": {"cell_angstrom": [10.5, 10.5, 28.0], "elements": "O O O O O O Si O O O O Si O Si O O O O O O Si Si O O O Si O O Si Si O O Si O O O Si Si O O O Si O Si O Si O O O O O Si Si Si O O Si Si O Si O Si O Si O O O Si O O O Si O Hf Hf O O Hf O Hf Hf O O Hf O O Hf O O O O O Hf Hf Hf O O O O O O Hf O Hf O O O Hf O Hf O Hf Hf Hf O O Hf O O O O O O Hf O O O O O O O O Hf O O O Hf Hf O O Hf Hf O O O Li Eu O O Li Li O O Li Eu Li Li O", "tags": "01110010100100101010101110010100001011001011010001100111001001001101110112221122112222222111111122212222122211122111112121111222112112212122211111111111111111", "positions_angstrom": [[5.513, 0.102, 5.662], [9.485, 0.586, 9.792], [0.351, 6.062, 13.02], [6.388, 7.017, 10.291], [1.048, 9.253, 6.425], [4.401, 6.578, 8.55], [4.418, 3.593, 9.826], [0.268, 1.223, 5.62], [5.452, 2.578, 10.67], [9.171, 1.807, 7.606], [7.974, 6.078, 5.492], [3.663, 2.04, 12.693], [6.774, 4.021, 6.471], [9.333, 6.546, 8.234], [7.666, 0.985, 11.7], [2.059, 8.61, 8.739], [7.969, 9.051, 10.392], [5.366, 3.629, 8.552], [9.098, 6.667, 9.84], [2.837, 3.448, 9.112], [5.138, 7.667, 9.491], [8.251, 4.642, 6.271], [4.388, 4.83, 10.887], [8.203, 7.109, 12.238], [2.941, 5.812, 12.799], [6.03, 10.327, 8.676], [4.247, 4.987, 6.508], [5.945, 0.077, 10.23], [10.263, 1.562, 8.759], [2.365, 8.464, 10.337], [8.074, 7.434, 7.679], [4.642, 2.486, 6.253], [9.298, 1.867, 5.986], [9.106, 3.44, 5.549], [9.756, 9.686, 12.002], [2.879, 0.58, 6.16], [6.092, 1.254, 11.294], [1.541, 5.911, 11.975], [4.71, 0.629, 8.135], [7.489, 8.835, 5.565], [0.942, 10.01, 13.892], [4.408, 0.924, 6.545], [1.628, 7.145, 10.912], [0.733, 10.337, 12.322], [7.22, 0.104, 7.622], [4.347, 4.997, 12.538], [5.75, 8.758, 8.438], [9.016, 5.047, 7.66], [2.831, 7.26, 6.604], [0.505, 1.446, 12.396], [1.808, 9.726, 11.234], [1.318, 0.357, 6.541], [1.547, 7.996, 7.331], [1.779, 3.201, 10.347], [5.41, 5.887, 13.3], [1.355, 4.53, 11.138], [7.268, 7.373, 6.246], [4.265, 6.544, 6.928], [5.049, 1.04, 12.537], [5.257, 3.793, 6.939], [1.049, 0.831, 8.078], [8.018, 3.552, 14.843], [5.643, 7.14, 6.285], [7.098, 10.354, 6.01], [2.768, 2.273, 11.33], [3.992, 8.306, 10.479], [0.276, 7.023, 7.614], [8.691, 10.373, 10.98], [4.224, 3.48, 13.136], [0.391, 2.728, 9.669], [8.124, 0.929, 5.348], [7.906, 7.45, 10.703], [6.621, 2.711, 14.962], [0.756, 1.305, 21.928], [0.756, 6.56, 21.926], [6.009, 2.458, 22.35], [2.276, 6.517, 18.039], [5.95, 2.876, 16.938], [9.51, 7.71, 22.351], [9.507, 9.145, 20.822], [0.804, 0.025, 18.165], [9.424, 9.349, 18.696], [2.501, 7.708, 22.352], [7.756, 6.561, 21.931], [7.756, 0.056, 20.342], [4.255, 0.056, 20.34], [2.506, 3.894, 20.829], [6.006, 7.709, 22.359], [9.506, 5.267, 22.3], [7.439, 6.942, 16.885], [9.713, 1.3, 18.492], [4.618, 7.086, 17.375], [0.891, 1.606, 14.378], [2.87, 8.122, 16.904], [7.704, 0.27, 18.284], [0.711, 1.357, 16.419], [7.76, 2.782, 20.535], [4.256, 5.307, 20.344], [0.759, 5.299, 20.347], [7.754, 9.66, 16.645], [0.758, 2.773, 20.537], [4.256, 6.558, 21.931], [6.003, 0.018, 22.296], [2.505, 9.143, 20.821], [2.477, 1.374, 18.2], [0.756, 8.023, 20.528], [2.509, 5.266, 22.301], [6.008, 3.898, 20.825], [2.532, 7.577, 15.139], [4.269, 0.307, 18.246], [6.087, 4.452, 18.485], [6.006, 9.146, 20.827], [9.51, 3.896, 20.828], [7.92, 5.464, 18.091], [0.719, 4.096, 16.806], [9.445, 4.079, 18.696], [2.572, 2.888, 16.805], [5.997, 9.503, 18.742], [2.504, 2.455, 22.358], [4.189, 9.645, 16.599], [4.256, 2.781, 20.54], [4.194, 4.17, 16.711], [2.498, 4.066, 18.689], [4.12, 5.449, 18.224], [5.864, 1.561, 18.491], [9.505, 0.015, 22.295], [4.257, 8.029, 20.542], [0.756, 0.049, 20.343], [8.048, 4.254, 16.434], [0.738, 8.98, 16.826], [7.755, 5.308, 20.347], [9.429, 2.651, 14.911], [9.162, 8.243, 16.818], [9.506, 2.457, 22.354], [6.004, 5.267, 22.299], [5.64, 8.566, 14.352], [7.756, 1.312, 21.924], [0.739, 5.345, 18.315], [7.755, 8.03, 20.54], [2.505, 0.013, 22.293], [4.255, 1.308, 21.925], [9.638, 2.677, 17.088], [2.568, 9.384, 18.714], [9.698, 6.571, 18.001], [9.335, 7.81, 14.931], [1.045, 4.999, 14.647], [7.158, 6.941, 14.278], [4.37, 1.687, 16.454], [1.935, 3.183, 14.873], [9.169, 5.385, 12.483], [4.068, 7.316, 14.014], [7.78, 1.896, 17.083], [8.098, 4.756, 13.831], [0.876, 8.466, 14.915], [5.058, 0.052, 14.735], [6.03, 8.351, 17.152], [9.803, 7.764, 13.082], [2.971, 1.12, 13.816]]}, "run_times": ["melt and quench of 2 cells with the learned potential PET-MAD, 64 runs (158 atoms): 2,385 to 8,023 s each on 4 vCPUs (AMD EPYC, Intel Xeon).", "r²SCAN relaxation in VASP, 128 runs (158 atoms): 841 to 3,343 s each on 16 vCPUs (AMD EPYC, Intel Xeon).", "HSE06 single point in VASP, 4 runs (158 atoms): 1,158 to 1,667 s each on 16 vCPUs (AMD EPYC, Intel Xeon)."]}